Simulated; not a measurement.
{"formula": "CeTeO5", "space_group": "C2/c", "property": "electric field gradients and quadrupole couplings", "method": {"name": "r²SCAN", "program": "dft", "known_error": "In our tests on 74 crystals, 83 quadrupole couplings of various elements lay typically 10% from the measured ones, and within 25% four times in five, though small ones can be far off."}, "notes": ["The gradients are for atoms at rest. Vzz is the tensor's principal value of largest size. A coupling is the size of eQVzz/h, for the isotope's tabulated quadrupole moment Q (Stone, IAEA, INDC(NDS)-0833, 2021). A site's number counts its element's sites in the structure's order.", "Spin–orbit coupling is left out, which can move the gradients at and beside Ce and Te. In our tests it moved some heavy elements' by next to nothing, and Bi's in Bi₂Se₃ by over half.", "The remaining notes are on the crystal's structure and ground state.", "The gap in r²SCAN is typically 20 to 30% too narrow, by our tests.", "With spin–orbit coupling a gap in r²SCAN is usually too narrow, so it needn't be nearer the real one than the gap without."], "structure": {"cell": {"a": 8.861, "b": 6.521, "c": 7.614, "beta": 115.48}, "sites": [["Ce", "4e", 0, 0.4638, 0.25], ["Te", "4a", 0, 0, 0], ["O", "4e", 0, 0.0787, 0.25], ["O", "8f", 0.01, 0.29, 0.9712], ["O", "8f", 0.2351, 0.0171, 0.6205]], "relaxed_in": "r²SCAN", "starting_structure": "a calculated one from the Alexandria database"}, "values": {"sites": {"Ce": {"Vzz_1e21_V_per_m2": -11.8, "asymmetry": 0.22}, "Te": {"Vzz_1e21_V_per_m2": 20.3, "asymmetry": 0.39}, "O1": {"Vzz_1e21_V_per_m2": 13.4, "asymmetry": 0.66, "Vzz_axis": "along c", "isotope": "17O", "quadrupole_coupling_size_MHz": 8.29, "highest_NQR_line_MHz": 2.32}, "O2": {"Vzz_1e21_V_per_m2": 11.3, "asymmetry": 0.45, "Vzz_axis": "towards a neighbouring Te", "isotope": "17O", "quadrupole_coupling_size_MHz": 7.02, "highest_NQR_line_MHz": 2.03}, "O3": {"Vzz_1e21_V_per_m2": 12.6, "asymmetry": 0.03, "Vzz_axis": "towards a neighbouring Te", "isotope": "17O", "quadrupole_coupling_size_MHz": 7.82, "highest_NQR_line_MHz": 2.35}}}, "ground_state": {"method": "r²SCAN", "program": "dft", "energy_above_hull_meV_per_atom": 0, "magnetic_order": "none"}, "notes_on_the_results": {"notes": ["By Löwdin's projections, O1's p orbital along the axis of Vzz holds 1.47 electrons, and the two across it 1.80 each on average; O2's p orbital along the axis of Vzz holds 1.47 electrons, and the two across it 1.75 each on average; O3's p orbital along the axis of Vzz holds 1.42 electrons, and the two across it 1.76 each on average. These counts move charge from anions to cations, so they compare only between sites with like neighbours, and to about 0.03 electron. In our tests such counts followed large changes of a gradient, but not always those of about 10%."]}, "run_times": {"this_property": ["r²SCAN single point with electric field gradients (14 atoms, 216 k-points): 8 s on 16 vCPUs (AMD EPYC).", "r²SCAN single point (14 atoms, 216 k-points): 14 s on 16 vCPUs (Intel Xeon).", "Together these used 5.9 vCPU-minutes."]}}